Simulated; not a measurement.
{"title": "Dissociative adsorption, on bare Co(0001): MoOCl₄ dissociates at its bond to Cl", "sort": "dissociative adsorption", "process": "Steps of this sort occur in chemical vapour and atomic layer deposition. These molecules and this surface are one of many combinations that were calculated for comparison, and need not be a working process.", "equation": "MoOCl₄ → MoOCl₃* + Cl*", "notation": "A star marks what is bound to the surface.", "surface": "bare Co(0001)", "molecules": ["MoOCl₄, tetrachlorooxomolybdenum"], "series": [{"series": "on several surfaces: MoOCl₄ dissociates at its bond to Cl", "what_changes": "the surface", "here": "bare Co(0001)"}, {"series": "on bare Co(0001): a precursor of Mo dissociates at its bond to Cl", "what_changes": "the rest of the precursor", "here": "MoOCl₄"}], "method": {"slab": "The slab was cut from the bulk crystal, with 4 atomic layers. The lowest 2 are held at the bulk's places. The cell has r²SCAN+rVV10's own lattice constants. For this record DFT relaxed all but the 32 held atoms of the slab's 64 (Co₆₄), in a periodic cell of 9.85 by 9.85 Å at 120° (0.84 nm²) that is 25 Å high.", "dft": "Plane-wave PAW DFT in our DFT code, with a cutoff of 540 eV (around which the plane waves fade out), a 3×3 mesh of k-points shifted from Γ by 0.5 and 0.5 of a step, Gaussian smearing of 0.2 eV and a dipole correction. Each gas is one molecule in a box, at the same cutoff. Structures were converged on r²SCAN+rVV10's own forces, to 0.03 eV/Å unless a doubt says otherwise, by our optimiser, in which a learned potential only chooses the next point. Each energy is then a single point with a search for lower electronic states, magnetic ones included. That search keeps the metal's magnetic order. The values on a finer k-mesh are single points on the same structures.", "search": "Paths were searched with the potential PET-MAD (PET-MAD-S 1.6, learned from r²SCAN without spin), with D3(BJ) added. From 6 choices of reacting atoms it relaxed 224 poses with the bonds half made, tried to climb from 41 of them to saddles, and drove the bonds from 20 other starts, and found 26 paths, repeats included. The choices were of these sorts: over one Co atom; with the molecule's Mo brought to a Co atom bonded to nine Co, and its Cl to a Co atom bonded to nine Co; with only the ligand brought to a Co atom bonded to nine Co. A second learned potential made 179 further searches for saddles and relaxed 200 poses of the adsorbed gas. The path that is given began as the second potential's proposal. 8 of the lowest paths were then tried in DFT. The record gives one that runs downhill from the gas if there is one, and otherwise the lowest, preferring those without side reactions. Each saddle has a negative curvature in DFT, and was followed down on both sides. A lower path, or another reaction altogether, may exist. Any barrier between the gas and the path's start wasn't searched for in DFT.", "zero_point_terms": "They are harmonic, from the vibrations of 8 atoms at and around the reacting bonds, with all the others held. Each is for r²SCAN+rVV10's own states, and needn't suit a method whose value is between others.", "warnings": "The optimiser's points go through the program's interface for dynamics, which can warn of a trajectory's energy whenever the search jumps to an unrelated structure. A real change of electronic state at a given structure shows against its single point, and is then listed as a doubt."}, "known_errors": ["This sort of step missed our check against measurements. Against 10 barriers from the gas to the dissociation of H₂, CH₄ and NH₃ on elemental metals, derived from experiments, r²SCAN+rVV10 was off by 0.34 eV on average (55% of their mean size), and too low in 9. Of 24 differences over 0.3 eV between those cases, r²SCAN+rVV10 had the right sign in 24, and was off by 0.26 eV (35%) on average. Most of the references are for a rigid face, where ours relaxes. That of H₂ on Ru is on the way in from the gas, where ours is a later saddle. No precursor was checked.", "In 97 random steps of this kind, searched with one potential, a second search with twice the tries found a path more than 0.1 eV lower, or one with no barrier, in 16, where barriers averaged 0.9 eV. Three slower ones hadn't ended, and neither search can find a mechanism that wasn't among its routes.", "On our structures, mostly of non-metals, VASP's single points repeated 133 of r²SCAN+rVV10's barriers to 0.008 eV on average (1% of their mean size), and 159 reaction energies to 0.012 eV (1%). A finer k-mesh moved such values by under 0.01 eV on average (under 1%), and by 0.17 eV at most.", "Energies are electronic ones, extrapolated to no smearing, with no zero-point, thermal or entropy terms and no spin–orbit coupling. They hold for this slab and coverage, and the slab's size wasn't varied for this case."], "doubts": ["Some of these results are doubtful; see the notes after them."], "reacting_bonds": {"site_and_mechanism": "with the molecule's Mo brought to a Co atom bonded to nine Co, and its Cl to a Co atom bonded to nine Co", "bonds_to_break": ["Mo65–Cl67"], "pairs_that_the_search_drew_together": ["Mo65–Co52", "Cl67–Co64"]}, "outcome": "One saddle was found on the path.", "values": [{"quantity": "barrier", "definition": "The energy of the saddle less that of the path's start.", "eV": {"r²SCAN+rVV10": 0.12, "rev-vdW-DF2": -0.01, "RPBE": -0.03, "r²SCAN+rVV10 on a finer k-mesh": 0.12}, "agreement": "The slab's 2 methods with dispersion lie on both sides of zero, and span 0.13 eV, or 108% of r²SCAN+rVV10's value.", "zero_point_term_to_add_eV": {"r²SCAN+rVV10": 0.0}}, {"quantity": "saddle's energy from the gas", "definition": "The energy of the saddle less that of the reactants apart. It's negative where the saddle lies below the gas's level.", "eV": {"r²SCAN+rVV10": -4.21, "rev-vdW-DF2": -3.5, "RPBE": -1.34, "r²SCAN+rVV10 on a finer k-mesh": -4.22}, "zero_point_term_to_add_eV": {"r²SCAN+rVV10": -0.02}}, {"quantity": "reverse barrier", "definition": "The energy of the saddle less that of the path's end.", "eV": {"r²SCAN+rVV10": 0.29, "rev-vdW-DF2": 0.38, "RPBE": 0.3, "r²SCAN+rVV10 on a finer k-mesh": 0.29}, "agreement": "The slab's 2 methods with dispersion span 0.09 eV, or 31% of r²SCAN+rVV10's value.", "zero_point_term_to_add_eV": {"r²SCAN+rVV10": -0.01}}, {"quantity": "largest rise", "definition": "Each method's own largest rise from one state to a later one, between the reactants and the products, among the states that it calculated. In r²SCAN+rVV10 it's from the path's start to the saddle.", "eV": {"r²SCAN+rVV10": 0.12, "rev-vdW-DF2": 0.0, "RPBE": 0.0, "r²SCAN+rVV10 on a finer k-mesh": 0.12}, "agreement": "The slab's 2 methods with dispersion span 0.12 eV, or 100% of r²SCAN+rVV10's value.", "zero_point_term_to_add_eV": {"r²SCAN+rVV10": 0.0}}, {"quantity": "adsorption energy", "definition": "The energy of the path's start less that of the reactants apart. It's negative where the gas binds, before it reacts. Only places near the reacting sites were searched.", "eV": {"r²SCAN+rVV10": -4.33, "rev-vdW-DF2": -3.49, "RPBE": -1.31, "r²SCAN+rVV10 on a finer k-mesh": -4.34}, "zero_point_term_to_add_eV": {"r²SCAN+rVV10": -0.01}}, {"quantity": "reaction energy", "definition": "The energy of the path's end less that of the reactants apart. It's negative where the step releases energy. The product is the minimum in which this path ends, and may not be the lowest.", "eV": {"r²SCAN+rVV10": -4.5, "rev-vdW-DF2": -3.88, "RPBE": -1.64, "r²SCAN+rVV10 on a finer k-mesh": -4.52}, "zero_point_term_to_add_eV": {"r²SCAN+rVV10": -0.01}}, {"quantity": "reaction energy to the lowest product found", "definition": "The same equation's energy, to the lowest product of a separate search over sites and conformers, which a learned potential proposed and DFT relaxed. No path to that product was calculated. This case's series take this value. Its route or site, before it relaxed: over one Co atom. In it Cl68 is bonded to Co56, Co55 and Co51.", "eV": {"r²SCAN+rVV10": -4.78, "rev-vdW-DF2": -4.03, "RPBE": -1.62, "r²SCAN+rVV10 on a finer k-mesh": -4.79}}], "rate_constants": {"about": "log₁₀ of rates in s⁻¹ over one saddle at one site, by harmonic transition-state theory. Each takes its method's energies, and r²SCAN+rVV10's quantum vibrations of the atoms that the zero-point terms cover, with those under 50 cm⁻¹ raised to that. The spread is that of the methods with dispersion. It isn't the whole error, since tunnelling, other paths, anharmonic motion and the other atoms' entropy are left out. None is given where a barrier is too low for the theory, or from a molecule that the method binds by under 3kT. They haven't been checked against measurements, and aren't rates of growth or etching.", "tables": [{"of": "From the path's start over the saddle. The molecule can desorb instead, so this doesn't rank gases by how readily they react.", "rates": [{"celsius": 100, "log10_per_second": {"r²SCAN+rVV10": 10.8, "rev-vdW-DF2": null, "RPBE": null}}, {"celsius": 200, "log10_per_second": {"r²SCAN+rVV10": 11.1, "rev-vdW-DF2": null, "RPBE": null}}, {"celsius": 300, "log10_per_second": {"r²SCAN+rVV10": 11.3, "rev-vdW-DF2": null, "RPBE": null}}, {"celsius": 400, "log10_per_second": {"r²SCAN+rVV10": 11.5, "rev-vdW-DF2": null, "RPBE": null}}]}, {"of": "Backwards from the path's end over the saddle.", "rates": [{"celsius": 100, "log10_per_second": {"r²SCAN+rVV10": 8.7, "rev-vdW-DF2": 7.4, "RPBE": 8.5}, "spread_in_decades": 1.3}, {"celsius": 200, "log10_per_second": {"r²SCAN+rVV10": 9.5, "rev-vdW-DF2": 8.5, "RPBE": 9.4}, "spread_in_decades": 1.0}, {"celsius": 300, "log10_per_second": {"r²SCAN+rVV10": 10.0, "rev-vdW-DF2": 9.2, "RPBE": 9.9}, "spread_in_decades": 0.8}, {"celsius": 400, "log10_per_second": {"r²SCAN+rVV10": 10.4, "rev-vdW-DF2": 9.7, "RPBE": 10.3}, "spread_in_decades": 0.7}]}]}, "notes": ["In the potential, 15 of the 26 paths that were found reached the product with no saddle."], "states": {"about": "All of these are r²SCAN+rVV10's, unless a key names another method. An atom's number is its place in the cell, and a bonded neighbour is any atom within about 1.3 times the sum of the covalent radii, which at a saddle can be a mere contact. Energies count from the surface before the step, with any arriving gas far away. An imaginary wavenumber is from DFT's curvature along a direction that the optimiser's model gave, so its size is a lower limit. Atoms' moments are Hirshfeld's. Where a molecule has no bound empty level, its LUMO is a state of its box. A d band's centre is taken from 10 eV below the Fermi level to 5 eV above. The dipole is the whole cell's, and is positive where its positive end is on top.", "in_order": [{"state": "the surface before the step", "is": "a minimum", "bonded_neighbours_Å": {"Co52": "9 Co at 2.39 to 2.46", "Co64": "9 Co at 2.39 to 2.46"}, "bader_charges_e": {"Co52": -0.02, "Co64": -0.02}, "moments_muB": {"cell": 114.57, "Co52": 1.8, "Co64": 1.8}, "work_function_eV": 5.11, "d_band_centres_from_the_fermi_level_eV": {"Co52": -1.72, "Co64": -1.72}, "cell's_moment_by_method_muB": {"r²SCAN+rVV10": 114.6, "rev-vdW-DF2": 106.6, "RPBE": 107.5}, "dipole_e_Å": 0.02}, {"state": "the arriving gas", "is": "a molecule of MoOCl₄", "lengths_Å": {"Mo65–Cl67": 2.29}, "bonded_neighbours_Å": {"Mo65": "O66 1.65, Cl70 2.29, Cl67 2.29, Cl69 2.29, Cl68 2.29", "Cl67": "Mo65 2.29"}, "bader_charges_e": {"Mo65": 2.39, "Cl67": -0.44}, "homo_lumo_gap_eV": {"r²SCAN+rVV10": 1.66}}, {"state": "the path's start", "is": "a minimum", "energy_eV": -4.33, "lengths_Å": {"Mo65–Cl67": 2.65, "Mo65–Co52": 2.47, "Cl67–Co64": 2.38}, "bonded_neighbours_Å": {"Co52": "9 Co at 2.35 to 2.56, Mo65 2.47, Cl67 2.56", "Co64": "Cl67 2.38, 9 Co at 2.39 to 2.52", "Mo65": "O66 1.92, Cl70 2.31, Cl68 2.50, Cl69 2.51, Cl67 2.65, Co52 2.47, Co51 2.63, Co56 2.72", "Cl67": "Co64 2.38, Co49 2.43, Co52 2.56, Mo65 2.65"}, "bader_charges_e": {"Co52": -0.04, "Co64": 0.11, "Mo65": 1.6, "Cl67": -0.57, "sum over the atoms from the gas": -1.67}, "moments_muB": {"cell": 113.66, "Co52": 1.62, "Co64": 1.78, "Mo65": -1.54, "Cl67": 0.03}, "work_function_eV": 5.5, "dipole_e_Å": -0.16, "other_bonds_since_the_reactants": "Co49–Cl67, Co51–Mo65, Co51–O66, Co52–Cl67, Co53–Cl68, Co55–O66, Co56–Mo65, Co56–O66 and 3 more formed"}, {"state": "the saddle", "is": "a saddle", "energy_eV": -4.21, "lengths_Å": {"Mo65–Cl67": 3.18, "Mo65–Co52": 2.43, "Cl67–Co64": 2.32}, "imaginary_wavenumber_per_cm": 94, "bonded_neighbours_Å": {"Co52": "9 Co at 2.33 to 2.58, Mo65 2.43", "Co64": "Cl67 2.32, 9 Co at 2.41 to 2.50", "Mo65": "O66 1.91, Cl70 2.30, Cl68 2.49, Cl69 2.52, Co52 2.43, Co51 2.60, Co56 2.75, Co63 3.01", "Cl67": "Co64 2.32, Co49 2.32"}, "bader_charges_e": {"Co52": -0.1, "Co64": 0.14, "Mo65": 1.53, "Cl67": -0.56, "sum over the atoms from the gas": -1.72}, "moments_muB": {"cell": 113.71, "Co52": 1.57, "Co64": 1.78, "Mo65": -1.42, "Cl67": 0.04}, "work_function_eV": 5.51, "dipole_e_Å": -0.17, "other_bonds_since_the_reactants": "Co49–Cl67, Co51–Mo65, Co51–O66, Co53–Cl68, Co55–O66, Co56–Mo65, Co56–O66, Co56–Cl68 and 3 more formed"}, {"state": "the path's end", "is": "a minimum", "energy_eV": -4.5, "lengths_Å": {"Mo65–Cl67": 4.01, "Mo65–Co52": 2.33, "Cl67–Co64": 2.38}, "bonded_neighbours_Å": {"Co52": "Mo65 2.33, 9 Co at 2.34 to 2.58", "Co64": "Cl67 2.38, 9 Co at 2.43 to 2.49", "Mo65": "O66 1.92, Cl70 2.29, Cl68 2.48, Cl69 2.52, Co52 2.33, Co51 2.56, Co56 2.73, Co63 2.94", "Cl67": "Co61 2.28, Co49 2.36, Co64 2.38"}, "bader_charges_e": {"Co52": -0.16, "Co64": 0.15, "Mo65": 1.45, "Cl67": -0.54, "sum over the atoms from the gas": -1.82}, "moments_muB": {"cell": 114.23, "Co52": 1.49, "Co64": 1.82, "Mo65": -1.01, "Cl67": 0.08}, "work_function_eV": 5.38, "dipole_e_Å": -0.1, "other_bonds_since_the_reactants": "Co49–Cl67, Co51–Mo65, Co51–O66, Co53–Cl68, Co55–O66, Co56–Mo65, Co56–O66, Co56–Cl68 and 4 more formed"}]}, "structures": {"about": "Positions in Å of the reacting groups and the atoms that hold them, with the vacuum along +z. The slab is periodic in its plane, so two bonded atoms may be printed a cell apart. The minima and saddles are r²SCAN+rVV10's.", "the path's start": "Co49 -3.70 9.27 12.06; Co51 -1.21 4.93 11.95; Co52 -2.51 7.14 11.95; Co53 -1.21 9.27 12.05; Co55 1.26 4.95 12.07; Co56 0.02 7.15 12.15; Co61 -6.19 9.26 11.95; Co62 -2.45 2.86 12.08; Co63 -3.69 4.96 12.08; Co64 -4.97 7.09 12.05; Mo65 -1.66 6.34 14.12; O66 -0.06 5.54 13.43; Cl67 -3.85 7.83 14.01; Cl68 -0.41 8.49 14.18; Cl69 -2.96 4.19 14.18; Cl70 -1.86 6.39 16.42", "the saddle": "Co49 -3.71 9.26 12.05; Co51 -1.20 4.92 11.93; Co52 -2.52 7.13 11.91; Co53 -1.23 9.26 12.05; Co55 1.26 4.96 12.07; Co56 0.02 7.15 12.18; Co61 -6.18 9.25 11.96; Co62 -2.45 2.85 12.07; Co63 -3.69 4.99 12.12; Co64 -4.96 7.10 12.06; Mo65 -1.79 6.29 14.06; O66 -0.13 5.56 13.45; Cl67 -4.34 8.19 14.01; Cl68 -0.59 8.46 14.22; Cl69 -2.97 4.06 14.15; Cl70 -2.32 6.45 16.30", "the path's end": "Co49 -3.70 9.25 12.04; Co51 -1.19 4.91 11.92; Co52 -2.51 7.13 11.93; Co53 -1.24 9.25 12.06; Co55 1.27 4.96 12.06; Co56 0.04 7.16 12.18; Co61 -6.19 9.26 12.01; Co62 -2.45 2.86 12.05; Co63 -3.69 5.00 12.13; Co64 -4.93 7.11 12.08; Mo65 -1.81 6.29 13.98; O66 -0.11 5.56 13.43; Cl67 -5.05 8.65 13.88; Cl68 -0.54 8.42 14.24; Cl69 -2.88 4.02 14.13; Cl70 -2.96 6.74 15.91"}, "notes_on_the_results": {"doubts": ["Another proposed path, which might be lower, came to nothing in DFT. It reacted in another way first."]}, "run_times": ["search for the step's paths with the learned potential PET-MAD and D3(BJ) (70 atoms): 2,768 s on 16 vCPUs (AMD EPYC).", "first guesses at the step's saddles with the learned potential PET-MAD and D3(BJ) (70 atoms): 658 s on 16 vCPUs (AMD EPYC).", "searches for saddles and their ends with a learned potential, and not DFT, 3 runs (70 atoms): 25 to 139 s each on one shared H100.", "turning groups about their bonds, with no energies: 2 s on 4 vCPUs (AMD EPYC).", "relaxations with a learned potential, and not DFT, 2 runs (70 atoms): 33 to 48 s each on one shared H100.", "checks of the proposed structures with the learned potential PET-MAD and D3(BJ), 2 runs (70 atoms): 15 to 268 s each on 8 vCPUs (AMD EPYC, Intel Xeon).", "r²SCAN+rVV10 relaxation in our DFT code, with the learned potential PET-OMat choosing the steps (64 atoms): 397 s on 16 vCPUs (AMD EPYC).", "r²SCAN+rVV10 single point in our DFT code, with a search for lower electronic states, 10 runs (64 to 70 atoms): 331 to 2,638 s each on 16 vCPUs (AMD EPYC, Intel Xeon).", "r²SCAN+rVV10 relaxation of a molecule in our DFT code, with the learned potential PET-MAD choosing the steps (6 atoms): 42 s on 8 vCPUs (Intel Xeon).", "r²SCAN+rVV10 single point of a molecule in our DFT code, with a search for lower electronic states, 2 runs (6 atoms): 60 to 95 s each on 8 vCPUs (AMD EPYC, Intel Xeon).", "r²SCAN+rVV10 search for saddles and their ends in our DFT code, with the learned potential PET-MAD choosing the steps (70 atoms): 22,195 s on 16 vCPUs (AMD EPYC).", "r²SCAN+rVV10 relaxation in our DFT code, with the learned potential PET-MAD choosing the steps, 6 runs (70 atoms): 647 to 3,630 s each on 16 vCPUs (AMD EPYC, Intel Xeon).", "search for the lowest product with the learned potential PET-MAD and D3(BJ) (70 atoms): 432 s on 16 vCPUs (AMD EPYC).", "rev-vdW-DF2 single point in our DFT code, with a search for lower electronic states, 2 runs (64 to 70 atoms): 243 to 319 s each on 16 vCPUs (AMD EPYC, Intel Xeon).", "RPBE single point in our DFT code, with a search for lower electronic states, 2 runs (64 to 70 atoms): 204 to 802 s each on 16 vCPUs (Intel Xeon).", "r²SCAN+rVV10 single point in our DFT code, with a search for lower electronic states, 2 runs (64 to 70 atoms): 1,205 to 1,631 s each on 60 vCPUs (Intel Xeon).", "rev-vdW-DF2 single point of a molecule in our DFT code, with a search for lower electronic states (6 atoms): 39 s on 8 vCPUs (AMD EPYC).", "RPBE single point of a molecule in our DFT code, with a search for lower electronic states (6 atoms): 21 s on 8 vCPUs (AMD EPYC).", "rev-vdW-DF2 single points on 3 structures in our DFT code, with a search for lower electronic states (70 atoms): 2,743 s on 16 vCPUs (Intel Xeon).", "RPBE single points on 3 structures in our DFT code, with a search for lower electronic states (70 atoms): 1,593 s on 16 vCPUs (Intel Xeon).", "r²SCAN+rVV10 single points on 3 structures in our DFT code, with a search for lower electronic states (70 atoms): 2,147 s on 60 vCPUs (Intel Xeon).", "r²SCAN+rVV10 force constants by finite differences in our DFT code, 4 runs (64 to 70 atoms): 1,107 to 4,703 s each on 16 vCPUs (AMD EPYC, Intel Xeon).", "r²SCAN+rVV10 force constants by finite differences in our DFT code (6 atoms): 194 s on 8 vCPUs (AMD EPYC)."]}